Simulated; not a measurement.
{"formula": "ZnInGaO4", "space_group": "R3m", "property": "point defect", "of": {"defect": "Er on Ga's site"}, "method": {"name": "r²SCAN supercell at one k-point, searched from several starting structures in PBEsol, corrected for its size, and set against HSE06's band edges, with the energies of the states that are stable or nearly so from a larger supercell of 175 atoms, with the 4f electrons of Er held in the core, as many as Er³⁺ has", "program": "VASP 6.6.1, with our DFT code for the band edges and the permittivity, and pydefect 0.10.1 for the correction", "known_error": "This sort of defect wasn't checked systematically, but donors' levels deeper than 0.1 eV were 0.4 eV from measured ones on average, and anion vacancies' 0.6 eV; any level at which the 4f shell of Er gains or loses an electron is missing, and so is any charge that needs one; formation energies were 0.5 eV off for Schottky and Frenkel pairs, nearly all in halides, and a like calculation of neutral oxygen vacancies was 0.8 eV off; those tests had no larger supercell."}, "notes": ["Charges from +2 to −2 were calculated, in a supercell of 63 atoms whose images lie 9.9 Å apart. There, at one mean-value k-point, away from Γ, VASP relaxed 21 defect structures with PBEsol, and then, with r²SCAN, the best at each charge that the defect held. A relaxation stops, often at its first step in the second functional, once it is predicted to gain under 4 meV more in the first or 8 meV in the second, and that gain is counted. One that runs out of steps may have up to 50 meV left. The size correction (after Kumagai and Oba) uses a static permittivity of 9.4 to 13.0 by axis.", "The 4f electrons of Er are held in the core, so any band edge, level or trapping that they would bring is left out.", "O₂ is taken as no richer than at 1000 K and 1 bar, and all else is at 0 K.", "The remaining notes are on the crystal's structure and ground state.", "The gap of an oxide of Zn, Cd, In or tetravalent Sn in r²SCAN is often half the real one."], "caution": "Some of these results are doubtful; see the notes after them.", "values": {"host_band_gap_eV": 3.01, "stable_charges": [0], "transition_levels": [], "formation_energy_with_fermi_level_at_valence_band_top_eV": {"0": 1.05}, "formation_energy_with_fermi_level_in_mid_gap_eV": 1.05, "growth_for_these_energies": {"favours_the_defect": "most", "chemical_potentials_from_elements_at_0_K_eV": {"Er": -8.35, "Ga": -3.76}, "in_equilibrium_with": ["the phases into which the crystal would decompose, in its place", "solid ZnO from the Materials Project", "solid ZnGa₂O₄ from the Materials Project", "solid Er₃Ga₅O₁₂ from the Materials Project"]}}, "structure": {"cell": {"a": 3.311, "c": 25.764}, "sites": [["Zn", "3a", 0, 0, 0], ["In", "3a", 0, 0, 0.2157], ["Ga", "3a", 0, 0, 0.4316], ["O", "3a", 0, 0, 0.0977], ["O", "3a", 0, 0, 0.3553], ["O", "3a", 0, 0, 0.5074], ["O", "3a", 0, 0, 0.9235]], "relaxed_in": "r²SCAN", "starting_structure": "a calculated one from the Materials Project"}, "ground_state": {"method": "r²SCAN", "program": "our DFT code", "energy_above_hull_meV_per_atom": 22, "magnetic_order": "none"}, "notes_on_the_results": {"notes": ["Aligned by the mean electrostatic potential, HSE06's valence-band top lies 0.96 eV below r²SCAN's, and its conduction-band bottom 0.29 eV above r²SCAN's, whose gap is 1.76 eV with the supercell's settings. Unless it is said below, a deep level stays put while those edges move, so its depth changes by that edge's shift.", "With r²SCAN, VASP also relaxed the states that are stable or nearly so in a larger supercell, of 175 atoms whose images lie 12.8 Å apart, and corrected them likewise. That changed their energies by −0.03 eV at +1 with the hole trapped and −0.10 eV at 0. The results include those changes, while the structures, the relaxation that follows a capture and any other state's energy are the first cell's. Counting from the valence-band top, the first cell alone gave (+1/0) at 0.32 eV. Not all of that is settled. A still larger cell might move the formation energy by up to as much again, either way.", "At a charge of 0, it has 5 O at 2.09 to 2.19 Å, where Ga had 5 O at 1.91 to 1.97 Å. At a charge of +1 the defect has the localised hole. 28% of its orbital is on one Zn, with 47% in all on four O nearby. The Zn's 4 bonds to O, of 1.96 to 1.99 Å, shorten by 0.01 Å.", "These energies put the crystal 22 meV per atom above its competing phases of other formulas, which is within the functional's error, so it is taken as level with them, which narrows the chemical potentials' range or fixes them.", "The following capture's numbers are only for information, and aren't settled, since the energy of one of its two charges isn't. At a charge of +1 the defect can capture an electron from the conduction-band bottom, which frees 2.76 eV. The atoms then move, by 2.5 amu^½ Å in mass-weighted distance, and give 0.71 eV to phonons, so the emission peaks at 2.04 eV. Of that relaxation, 0.28 eV is the correction for the cell's size, mostly for the ions' polarisation beyond it. The motion and its forces are only those within the cell. By the forces that set off that motion, the phonons' mean energy is 54 meV, and so the Huang–Rhys factor is 13. That makes the band 0.46 eV wide at half its height in the cold, and 0.52 eV at 300 K. The two states' parabolas cross 1.5 eV up, which is the classical barrier to capture without light. Any error in HSE06's gap passes into these energies.", "A hole traps itself beside it by 0.25 eV, and in the perfect crystal by perhaps 0.25 eV, so the defect hardly binds it, and the energy and levels at a charge of +1 aren't counted.", "These numbers aren't settled, and are only for information. With the Fermi level at the valence-band top, the formation energy came out at 2.02 eV at a charge of +2 and 0.80 eV at +1. A localised carrier's energy is from an orbital of the distorted cell without it, and moves with its band edge from r²SCAN to HSE06. Counted from the valence-band top, the runs put the level (+1/0) at 0.25 eV.", "In GaN, two holes that spread as far over their neighbours as this one still came out about 0.2 eV too deep in the larger supercell. An electron that might trap itself beside it wasn't sought. Only the nearest neighbours are listed, so longer bonds may be left out. HSE06 often makes so wide a gap too narrow, by a few tenths of an eV or, in the widest, by over 2 eV, so levels may lie further from one edge or both than is given, and one just inside the true gap may be missed. The edges' error also passes into the formation energies of charged states, and of those with a shallow or localised carrier.", "The functionals r²SCAN and HSE06 agree that this defect stays neutral, with no donor or acceptor level. Further charges may be stable in HSE06. The defect has no settled list of charges in DD-RSH-CAM. No level has a value in two of them. These results aren't independent: each hybrid starts from r²SCAN's structures and spins and tries no other charge, and r²SCAN takes HSE06's band edges.", "Across a series of dopants on Ga's site in this crystal, r²SCAN and HSE06 agree on the trend of the levels that both give as values. Among 9 dopants, 36 pairs of those levels have the same charges and lie at least 5% of the gap apart in some functional, and both put 36 of these pairs in the same order. That leaves out any level that one of them doesn't settle, on which they may agree less. On whether a dopant can turn positive, negative, both or neither anywhere in the gap, they agree for 14 of the 14 whose stable charges both give. DD-RSH-CAM has too few of those levels to be compared."]}, "run_times": {"this_property": ["Our DFT code, r²SCAN single point (7 atoms, 121 k-points): 4 s on 4 vCPUs (AMD EPYC).", "Our DFT code, HSE06 single point with band energies (7 atoms, 121 k-points, bands at 3 k-points): 31 s on 16 vCPUs (AMD EPYC).", "Our DFT code, r²SCAN single point with band energies (7 atoms, 432 k-points, bands at 4 k-points): 5 s on 4 vCPUs (AMD EPYC).", "Our DFT code, r²SCAN DFPT Γ-point phonons, permittivity and Born charges with their ground state (7 atoms, 256 k-points, further k-points of its own for the field's response): 15 s on 16 vCPUs (AMD EPYC).", "pydefect, finite-size charge corrections, 24 runs: 1 to 8 s each on 4 vCPUs (AMD EPYC), summing to 58 s.", "Its runs, timed or not, include those on the perfect crystal, and any on an element, but not those behind its hull of competing phases."]}}